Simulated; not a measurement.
{"formula": "La12YSn3", "space_group": "P4/mmm", "property": "surface energy and work function", "of": {"face": "(0 0 1)", "terminations": ["2 La, with LaSn at 2.54 Å, 2 La at 5.07 Å and LaSn at 7.57 Å beneath it as cut", "LaY, with 2 La at 2.73 Å beneath it as cut"]}, "method": {"name": "r²SCAN on a slab", "program": "dft", "known_error": "In our r²SCAN tests on four faces of Fe and Ni, work functions were 0.25 to 1.0 eV too low, and Fe's mean surface energy matched measurement; other magnets' are untested."}, "notes": ["The slab was started in the crystal's magnetic order, and no other was tried at the face.", "The surface stress is rough: in our test on one face of a metal, it went from 0.8 to 1.9 N/m with the mesh and the thickness.", "The moments are sizes, for each element's outermost atoms, however deep those lie. Each is within a sphere whose radius is about 0.4 of its atom's shortest bond, so a change in that bond at the face changes the value by that alone.", "The cut breaks 15.5 La–La (3.73 Å) and 15.5 La–Y (3.73 Å) bonds per nm², for the two new faces together.", "The slab's two sides differ, so its energy and stress are their means, and any pair of numbers is in the order of the terminations.", "The slab is bare and stoichiometric. A learned potential (PET-OMat) chose its cut and starting positions, from which r²SCAN relaxed it, with its middle held. A reconstruction may have been missed, and no other thickness was tried.", "The values leave out spin–orbit coupling.", "The remaining notes are on the crystal's structure and ground state.", "r²SCAN can give a metal moments that are too large, or that the real one lacks, and can choose the wrong order."], "structure": {"cell": {"a": 5.088, "c": 20.6}, "sites": [["La", "1a", 0, 0, 0], ["La", "1b", 0, 0, 0.5], ["La", "2g", 0, 0, 0.2555], ["La", "4i", 0, 0.5, 0.1324], ["La", "4i", 0, 0.5, 0.3784], ["Y", "1c", 0.5, 0.5, 0], ["Sn", "1d", 0.5, 0.5, 0.5], ["Sn", "2h", 0.5, 0.5, 0.2561]], "relaxed_in": "r²SCAN", "starting_structure": "a calculated one from the Alexandria database", "slab": {"atoms": 32, "thickness_A": 41.2, "surface_cell": {"a": 5.09, "b": 5.09, "gamma": 90.0}}}, "values": {"mean_surface_energy_J_per_m2": 0.78, "work_function_eV": [3.31, 2.81], "mean_tensile_surface_stress_averaged_over_directions_N_per_m": 0.6, "outer_atoms_move_out_from_slab_middle_A": [{"La": -0.15}, {"La": -0.06, "Y": -0.15}], "moment_within_spheres_of_topmost_atoms_μB": [{"La": 0.44}, {"La": 0.4}], "their_moment_within_spheres_in_the_crystal_μB": [{"La": 0.11}, {"La": 0.0}]}, "ground_state": {"method": "r²SCAN", "program": "dft", "energy_above_hull_meV_per_atom": 29, "magnetic_order": "antiferromagnetic"}, "notes_on_the_results": {"notes": ["Another cut of this face gives 0.73 J/m², as the mean of its two sides."]}, "run_times": {"this_property": ["The learned potential PET-OMat, first guess at the structure, which DFT may not use (32 atoms): 8 s on 4 vCPUs (AMD EPYC).", "The learned potential PET-OMat, screening and relaxations of candidate slabs, 3 runs (at most 96 atoms): from 43 s (1 face) to 3.2 min (10 faces) on 16 vCPUs, summing to 5.1 min.", "r²SCAN relaxation in a fixed cell, 2 runs (32 atoms, 64 k-points, spin-polarised, cell with vacuum, 4 steps): 7.8 to 9.7 min each on 16 vCPUs (Intel Xeon).", "r²SCAN relaxation in a fixed cell (96 atoms, 8 k-points, spin-polarised, cell with vacuum, 8 steps): 38 min on 32 vCPUs (Intel Xeon).", "r²SCAN single point, 4 runs (32 atoms, spin-polarised): from 5.9 min (242 k-points) to 20 min (121 k-points, cell with vacuum) on 16 vCPUs (Intel Xeon), summing to 47 min.", "r²SCAN single point (96 atoms, 22 k-points, spin-polarised, cell with vacuum): 20 min on 32 vCPUs (Intel Xeon).", "r²SCAN relaxation in a fixed cell, with its SCF unconverged, 2 runs (96 atoms, 8 k-points, spin-polarised, cell with vacuum): 3.6 to 6.9 h each on 32 vCPUs (Intel Xeon).", "r²SCAN relaxation in a fixed cell, out of memory (96 atoms, 8 k-points, spin-polarised, cell with vacuum): 5 s on 32 vCPUs (Intel Xeon).", "r²SCAN relaxation in a fixed cell, unfinished (96 atoms, 8 k-points, spin-polarised, cell with vacuum): 5.0 h on 32 vCPUs (Intel Xeon).", "Together these used 548 vCPU-hours.", "These runs were for 5 cuts of its faces together."]}}